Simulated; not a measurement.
{"formula": "C2H5ClN6PbS", "space_group": "P2_1/c", "property": "band gap", "method": {"name": "HSE06, without phonons or spin–orbit coupling, but for the values that name the coupling", "program": "dft", "known_error": "In our tests on ten halides of Tl or Pb, HSE06 without spin–orbit coupling missed the measured gap by 0.3 eV on average, either way."}, "notes": ["HSE06's band edges were sought on its k-mesh, at points where the ground state's bands lie at or near their edges, and where its own levels pointed to a narrower gap. So a place that symmetry doesn't fix is usually taken from those bands, and is only rough.", "The change that spin–orbit coupling makes to the gap is from HSE06 made self-consistent with it.", "HSE06's band edges weren't searched for again with the coupling, so its gap with that may really be narrower.", "In our tests on five halides of Tl or Pb, HSE06's gap with the coupling was 0.4 to 1.0 eV narrower than the measured one.", "Coordinates of k are in the reciprocal axes of the conventional cell."], "caution": "The crystal's structure or ground state is in some doubt; see the notes after the results.", "structure": {"cell": {"a": 9.494, "b": 11.341, "c": 7.449, "beta": 107.09}, "sites": [["Pb", "4e", 0.1589, 0.1626, 0.4313], ["C", "4e", 0.1203, 0.7404, 0.9232], ["C", "4e", 0.269, 0.6059, 0.8708], ["N", "4e", 0.0695, 0.636, 0.9521], ["N", "4e", 0.1648, 0.5509, 0.9226], ["N", "4e", 0.2483, 0.7238, 0.8734], ["N", "4e", 0.3373, 0.6919, 0.3236], ["N", "4e", 0.3658, 0.0657, 0.2845], ["N", "4e", 0.3848, 0.5551, 0.8309], ["H", "4e", 0.2729, 0.6189, 0.2811], ["H", "4e", 0.3388, 0.0757, 0.1416], ["H", "4e", 0.4192, 0.6683, 0.4421], ["H", "4e", 0.4633, 0.1073, 0.3429], ["H", "4e", 0.445, 0.6041, 0.7643], ["S", "4e", 0.0421, 0.6249, 0.4325], ["Cl", "4e", 0.3521, 0.123, 0.8298]], "relaxed_in": "r²SCAN+rVV10", "starting_structure": "a measured one from the Crystallography Open Database"}, "values": {"band_gap_eV": 4.13, "gap_type": "indirect, but nearly direct", "valence_top_at": "zone-boundary point k = (0.5, 0, 0)", "conduction_bottom_at": "near k = (0.37, 0, −0.08)", "least_direct_gap_eV": 4.14, "least_direct_gap_at": "near k = (0.43, 0, −0.06)", "band_gap_with_spin_orbit_eV": 3.77, "gap_type_with_spin_orbit": "direct, or nearly so", "least_direct_gap_with_spin_orbit_eV": 3.77}, "ground_state": {"method": "r²SCAN+rVV10", "program": "dft", "energy_above_hull_meV_per_atom": 268, "band_gap_eV": 3.44, "band_gap_with_spin_orbit_eV": 3.11, "magnetic_order": "none"}, "notes_on_the_results": {"notes": ["At their nearest, the two edges' k-points lie 0.13 Å⁻¹ apart.", "The remaining notes are on the crystal's structure and ground state.", "The ground state's band edges weren't searched for again with spin–orbit coupling, so its gap with that may be too wide."]}, "run_times": {"this_property": ["HSE06 single point with band energies (64 atoms, 8 k-points, bands at 6 k-points): 41 s on 32 vCPUs (AMD EPYC).", "HSE06 single point with band energies (64 atoms, 6 k-points, bands at 3 k-points): 35 s on 16 vCPUs (AMD EPYC).", "HSE06+SOC single point with band energies (64 atoms, 6 k-points, bands at 3 k-points): 2.4 min on 32 vCPUs (AMD EPYC).", "Together these used 1.8 vCPU-hours."]}}